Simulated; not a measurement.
{"formula": "BiSbTe3", "space_group": "P2/m", "property": "phonon spectrum", "method": {"name": "harmonic phonons by finite displacements in r²SCAN+rVV10", "program": "The DFT code for the forces and phonopy 4.13 for the interpolation, with our own scripts for the force constants and sums", "known_error": "In our tests of r²SCAN on insulators without moments, the highest optical frequency at Γ, without any longitudinal shift, was typically 1.3% from the measured one (91 crystals) and the entropy at 298 K 1.2% (62), with nine in ten within about 6 and 4%, but one soft polar mode was 30% too low."}, "notes": ["The force constants are from frozen waves at 12 distinct wavevectors, on a superlattice that is at least 15 Å across.", "The LO–TO splitting is from Born charges and ε∞ found by perturbation theory with r²SCAN.", "The sums over the modes are given whether or not the crystal survives to each temperature, and leave out anharmonicity and thermal expansion.", "An instability between the calculated wavevectors could be missed, as could a weak one to a uniform strain.", "The Debye temperature is that of a Debye spectrum with the same mean frequency, and can lie far from the usual one, which rests on the sound waves.", "Wavevectors q are in the reciprocal axes of the conventional cell.", "The vibrations are calculated without spin–orbit coupling, which can shift them with such heavy atoms.", "The remaining notes are on the crystal's structure and ground state.", "The ground state's two gaps alone don't show whether spin–orbit coupling has inverted the bands.", "Without spin–orbit coupling, the gap in r²SCAN+rVV10 of a compound of Pb, Bi or Po can be far wider than the real one, as it is in PbTe and Bi₂Te₃.", "With spin–orbit coupling a gap in r²SCAN+rVV10 is usually too narrow, unless the bands are inverted, so it needn't be nearer the real one than the gap without."], "caution": "Some of these results are doubtful; see the notes after them.", "structure": {"cell": {"a": 7.521, "b": 4.338, "c": 10.715, "beta": 103.49}, "sites": [["Bi", "2m", 0.3964, 0, 0.1946], ["Sb", "2n", 0.1015, 0.5, 0.8087], ["Te", "1a", 0, 0, 0], ["Te", "1e", 0.5, 0.5, 0], ["Te", "2m", 0.207, 0, 0.6467], ["Te", "2n", 0.2762, 0.5, 0.3593]], "relaxed_in": "r²SCAN+rVV10", "starting_structure": "an ordered model of a disordered alloy, made by putting other elements into a structure from the Materials Project or the Crystallography Open Database and relaxing it with the learned potential PET-OMat"}, "values": {"has_imaginary_modes": false, "highest_frequency_cm-1": 162, "optical_frequencies_at_gamma_cm-1": [35, 42, 42, 44, 54, 55, 56, 62, 65, 72, 76, 82, 83, 95, 100, 101, 104, 104, 107, 108, 112, 112, 115, 127, 144, 146, 161], "frequencies_at_zone_boundary_cm-1": {"q = (0, 0, 1/2)": [15, 15, 24, 33, 40, 40, 42, 56, 59, 60, 60, 70, 75, 80, 83, 89, 100, 100, 101, 105, 105, 106, 108, 109, 109, 119, 125, 144, 157, 162], "q = (1/2, 0, 0)": [29, 30, 33, 33, 39, 44, 46, 51, 61, 63, 64, 66, 70, 71, 81, 81, 96, 98, 98, 99, 105, 109, 111, 114, 121, 132, 133, 134, 143, 153], "q = (1/2, 0, 1/2)": [30, 31, 35, 36, 40, 44, 44, 50, 59, 60, 63, 64, 69, 73, 80, 82, 96, 100, 100, 102, 104, 107, 112, 115, 118, 131, 134, 135, 142, 153], "q = (1/2, 1/2, 0)": [31, 32, 38, 43, 54, 56, 58, 58, 62, 66, 68, 72, 76, 79, 80, 91, 98, 99, 101, 102, 103, 104, 104, 107, 108, 114, 123, 126, 143, 147], "q = (1/2, 1/2, 1/2)": [33, 35, 40, 45, 52, 53, 56, 58, 58, 66, 71, 76, 77, 81, 85, 89, 95, 97, 100, 100, 104, 105, 106, 106, 109, 115, 126, 129, 143, 147], "q = (0, 1/2, 0)": [37, 40, 40, 46, 54, 54, 62, 62, 65, 68, 69, 69, 71, 73, 74, 88, 95, 96, 103, 104, 107, 108, 109, 110, 116, 120, 121, 125, 126, 139], "q = (0, 1/2, 1/2)": [38, 41, 42, 48, 54, 55, 57, 62, 64, 65, 66, 73, 74, 74, 77, 91, 96, 98, 104, 104, 105, 109, 109, 112, 113, 120, 124, 125, 128, 139]}, "dispersion_cm-1": {"(ζ, 0, 0)": {"ζ = 0": [0, 0, 0, 35, 42, 42, 43, 55, 56, 61, 62, 65, 76, 82, 82, 95, 100, 101, 104, 104, 107, 108, 112, 112, 113, 123, 137, 144, 147, 161], "ζ = 1/4*": [15, 16, 22, 34, 41, 43, 52, 54, 55, 59, 65, 67, 73, 81, 81, 87, 96, 96, 100, 101, 104, 111, 111, 112, 119, 125, 138, 141, 146, 156], "ζ = 1/2": [29, 30, 33, 33, 39, 44, 46, 51, 61, 63, 64, 66, 70, 71, 81, 81, 96, 98, 98, 99, 105, 109, 111, 114, 121, 132, 133, 134, 143, 153]}, "(0, ζ, 0)": {"ζ = 0": [0, 0, 0, 35, 42, 42, 44, 54, 55, 56, 65, 72, 76, 81, 83, 95, 100, 101, 104, 104, 107, 108, 112, 112, 115, 127, 134, 144, 146, 161], "ζ = 1/4": [24, 34, 38, 41, 49, 51, 53, 58, 60, 61, 63, 67, 77, 79, 84, 91, 91, 94, 101, 104, 106, 107, 108, 111, 115, 123, 128, 137, 140, 143], "ζ = 1/2": [37, 40, 40, 46, 54, 54, 62, 62, 65, 68, 69, 69, 71, 73, 74, 88, 95, 96, 103, 104, 107, 108, 109, 110, 116, 120, 121, 125, 126, 139]}, "(0, 0, ζ)": {"ζ = 0": [0, 0, 0, 35, 42, 42, 43, 54, 55, 56, 62, 65, 72, 76, 82, 84, 95, 100, 101, 104, 104, 108, 108, 112, 112, 118, 127, 144, 155, 161], "ζ = 1/4*": [11, 11, 16, 34, 41, 41, 42, 55, 57, 58, 63, 68, 74, 76, 80, 86, 98, 100, 102, 104, 104, 107, 108, 111, 111, 119, 126, 144, 156, 161], "ζ = 1/2": [15, 15, 24, 33, 40, 40, 42, 56, 59, 60, 60, 70, 75, 80, 83, 89, 100, 100, 101, 105, 105, 106, 108, 109, 109, 119, 125, 144, 157, 162]}}, "density_of_states": {"bin_width_cm-1": 10, "percent_of_modes": [0, 1, 3, 6, 8, 10, 9, 8, 7, 9, 15, 8, 6, 4, 4, 1, 0]}, "mean_frequency_cm-1": 84, "mean_frequency_by_element_cm-1": {"Bi": 68, "Sb": 87, "Te": 89}, "debye_temperature_of_the_mean_frequency_K": 162, "widest_gap_cm-1": 0, "zero_point_energy_meV_per_atom": 15.7, "vibrational_free_energy_meV_per_atom": {"50 K": 14, "100 K": 4, "200 K": -30, "298 K": -76, "600 K": -263, "1000 K": -570}, "vibrational_entropy_J_per_K_mol_atoms": {"50 K": 11.0, "100 K": 24.2, "200 K": 40.3, "298 K": 50.0, "600 K": 67.3, "1000 K": 80.0}, "isochoric_heat_capacity_J_per_K_mol_atoms": {"50 K": 15.6, "100 K": 21.8, "200 K": 24.1, "298 K": 24.5, "600 K": 24.8, "1000 K": 24.9}, "isochoric_specific_heat_at_298_K_J_per_g_K": 0.172, "mean_on_site_force_constant_N_per_m": {"Bi": 72, "Sb": 66, "Te": 66}, "rms_displacement_along_one_axis_at_298_K_Å": null, "rms_displacement_along_one_axis_at_0_K_Å": null, "rms_displacement_by_axis_at_298_K_Å": null}, "measured": ["Measured on BiSbTe3 (alloy, R-3m): highest zone-centre phonon 155.5 cm⁻¹ (Raman)."], "ground_state": {"method": "r²SCAN+rVV10", "program": "dft", "energy_above_hull_meV_per_atom": 0, "magnetic_order": "none"}, "notes_on_the_results": {"notes": ["No mode is imaginary at the wavevectors that were calculated. Between them the interpolation dips to 13i cm⁻¹ in a few modes, which is probably its own error. Calculated directly at q = (1/5, 0, −2/5), where it gave 12i, the lowest mode is 17 cm⁻¹.", "The optical frequencies at Γ are without the shift of the longitudinal modes, which takes none above the highest.", "The zone's boundary is listed only where a wave doubles the cell. The softest mode there has 42% of its kinetic energy on Te, 37% on Bi and 21% on Sb, and moves the atoms mostly along a.", "The spectrum has no gap wider than 6 cm⁻¹.", "The displacements are unsettled and may be far off, and the sums at 50 to 200 K are less sure than the rest, since they rest on the longest waves, which the interpolation makes too soft.", "The dispersion's lines are in the reciprocal axes of the conventional cell, and run from Γ up to the wave that doubles the primitive cell. A point with * is interpolated, which is least sure for the lowest branches, and can make a real mode imaginary. At ζ = 0 the longitudinal modes have their shift for that direction. Here the interpolation may well make the lowest modes too soft."]}, "run_times": {"this_property": ["r²SCAN+rVV10 single point, 135 runs: from 10 s (10 atoms, 192 k-points) to 8.1 min (40 atoms, 48 k-points) on 16 vCPUs, summing to 3.9 h.", "r²SCAN DFPT permittivity and Born charges with their ground state (10 atoms, 120 k-points, further k-points of its own for the field's response): 3.1 min on 16 vCPUs (AMD EPYC).", "phonopy, phonon spectrum and thermal properties from given force constants (10 atoms): 2 s on 4 vCPUs (AMD EPYC).", "phonopy, phonon density of states from given force constants (10 atoms): 2 s on 4 vCPUs (AMD EPYC).", "phonopy, phonon dispersion from given force constants (10 atoms): 2 s on 4 vCPUs (AMD EPYC).", "Together these used 64 vCPU-hours."]}}